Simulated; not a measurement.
{"formula": "EuCuIn4", "space_group": "Cmcm", "property": "surface energy and work function", "of": {"face": "(0 1 0)", "terminations": ["half a plane of In, with In at 1.22 Å beneath it as cut", "half a plane of In, with In at 1.22 Å beneath it as cut"]}, "method": {"name": "r²SCAN on a slab", "program": "dft", "known_error": "In our r²SCAN tests on four faces of Fe and Ni, work functions were 0.25 to 1.0 eV too low, and Fe's mean surface energy matched measurement; other magnets' are untested."}, "notes": ["The slab was started in the crystal's magnetic order, and no other was tried at the face.", "The surface stress is rough: in our test on one face of a metal, it went from 0.8 to 1.9 N/m with the mesh and the thickness.", "The moments are sizes, for each element's outermost atoms, however deep those lie. Each is within a sphere whose radius is about 0.4 of its atom's shortest bond, so a change in that bond at the face changes the value by that alone.", "The cut leaves half of one plane on each side, and a face that ends in a whole plane can have very different values.", "The cut breaks 21.1 In–In (3.15 to 3.68 Å) and 18.1 Eu–In (3.25 to 3.54 Å) bonds per nm², for the two new faces together.", "The slab's two sides end in the same planes, but their atoms may lie differently, so its energy and stress are their means, and any pair of numbers has one for each.", "The slab is bare and stoichiometric. A learned potential (PET-OMat) chose its cut and starting positions, from which r²SCAN relaxed it, with its middle held. A reconstruction may have been missed, and no other thickness was tried.", "The remaining notes are on the crystal's structure and ground state.", "r²SCAN puts Eu's filled 4f levels too high, which narrows the gap of a compound of divalent Eu or closes it, and its volume can be 5% too small.", "r²SCAN can choose the wrong magnetic order in a metal."], "structure": {"cell": {"a": 4.501, "b": 16.994, "c": 7.363}, "sites": [["Eu", "4c", 0, 0.3807, 0.25], ["Cu", "4c", 0, 0.7268, 0.25], ["In", "4a", 0, 0, 0], ["In", "4c", 0, 0.5721, 0.25], ["In", "8f", 0, 0.186, 0.0488]], "relaxed_in": "r²SCAN", "starting_structure": "a measured one from the Crystallography Open Database", "slab": {"atoms": 48, "thickness_A": 17.0, "surface_cell": {"a": 8.63, "b": 8.63, "gamma": 117.1}}}, "values": {"mean_surface_energy_J_per_m2": 0.71, "work_function_eV": [4.06, 4.24], "mean_tensile_surface_stress_averaged_over_directions_N_per_m": 0.9, "outer_atoms_move_out_from_slab_middle_A": [{"In": -0.27}, {"In": -0.14}], "moment_within_spheres_of_topmost_atoms_μB": [{"Eu": 6.91}, {"Eu": 6.92}], "their_moment_within_spheres_in_the_crystal_μB": [{"Eu": 6.86}, {"Eu": 6.86}]}, "ground_state": {"method": "r²SCAN", "program": "dft", "energy_above_hull_meV_per_atom": 0, "magnetic_order": "antiferromagnetic"}, "notes_on_the_results": {"notes": ["Another cut of this face gives 0.74 J/m², as the mean of its two sides.", "Another cut of this face gives 0.8 J/m²."]}, "run_times": {"this_property": ["The learned potential PET-OMat, first guess at the structure, which DFT may not use (24 atoms): 10 s on 4 vCPUs (Intel Xeon).", "The learned potential PET-OMat, screening and relaxations of candidate slabs, 3 runs (at most 96 atoms): from 62 s (1 face) to 4.2 min (12 faces) on 16 vCPUs (Intel Xeon), summing to 6.3 min.", "r²SCAN relaxation in a fixed cell, 7 runs (spin-polarised, cell with vacuum): from 2.8 min (48 atoms, 20 k-points, 5 steps) to 8.0 min (48 atoms, 25 k-points, 5 steps) on 16 vCPUs, summing to 39 min.", "r²SCAN single point, 10 runs (spin-polarised): from 2.6 min (24 atoms, 392 k-points) to 9.2 min (48 atoms, 42 k-points, cell with vacuum) on 16 vCPUs, summing to 64 min.", "Together these used 29 vCPU-hours.", "These runs were for 7 cuts of its faces together."]}}